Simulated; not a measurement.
{"formula": "Hf4Ru5Al", "space_group": "P4/mmm", "property": "relaxed structure and formation energy", "method": {"name": "r²SCAN", "program": "dft", "known_error": "On alloys and other crystals with few anions or none in our tests, it missed measured formation enthalpies by 0.05 eV per atom and volumes by 1.5% on average. Its competing phases and elements may have used any of our builds. Put on one zero, their energies agreed within 0.13 meV per atom in nine of ten, but about one magnetic run in fifty ended in another state."}, "notes": ["A learned potential took the relaxation's first steps, and DFT finished it. No distortion of lower symmetry was looked for, except any that an order of spins or orbitals brings, so the crystal may be unstable against one.", "The values with spin–orbit coupling rest on a further run, with no atom moved. All the others leave it out.", "The hull is built from a list of measured and predicted phases of these elements, in the same method. Most of those were relaxed by a learned potential and then loosely by DFT, which in a few left the potential's cell as it was.", "In our tests the cohesive energies of 22 transition metals missed by 0.4 eV per atom on average, and a compound carries its elements' errors in proportion.", "The states at the Fermi level are averaged over about 0.1 eV.", "A label such as Hf1 counts that element's sites, in the structure's order.", "The formation energy is relative to hcp Hf, hcp Ru and fcc Al.", "Our list of phases has no other structure of this formula, so none was compared."], "structure": {"cell": {"a": 3.201, "c": 15.795}, "sites": [["Hf", "2g", 0, 0, 0.1036], ["Hf", "2g", 0, 0, 0.3106], ["Ru", "1c", 0.5, 0.5, 0], ["Ru", "2h", 0.5, 0.5, 0.2039], ["Ru", "2h", 0.5, 0.5, 0.4083], ["Al", "1b", 0, 0, 0.5]], "relaxed_in": "r²SCAN", "before_relaxation": {"source": "a calculated one from the Open Quantum Materials Database", "space_group": "P4/mmm", "cell": {"a": 3.215, "c": 15.871}, "sites": [["Hf", "2g", 0, 0, 0.1035], ["Hf", "2g", 0, 0, 0.3104], ["Ru", "1c", 0.5, 0.5, 0], ["Ru", "2h", 0.5, 0.5, 0.2041], ["Ru", "2h", 0.5, 0.5, 0.4082], ["Al", "1b", 0, 0, 0.5]]}}, "values": {"formation_energy_eV_per_atom": -0.847, "energy_above_hull_meV_per_atom": 10, "cohesive_energy_eV_per_atom": 6.9, "band_gap_eV": 0.0, "states_at_fermi_level_per_eV_per_atom": 0.19, "unenhanced_sommerfeld_coefficient_mJ_per_K2_per_mol_of_atoms": 0.45, "density_g_per_cm3": 12.79, "volume_Å3_per_atom": 16.18, "magnetic_order": "none", "formation_energy_with_spin_orbit_eV_per_atom": -0.854, "band_gap_with_spin_orbit_eV": 0.0, "states_at_fermi_level_with_spin_orbit_per_eV_per_atom": 0.19, "dimensions_of_bonding": 3, "is_polar": false, "nearest_neighbours_Å": {"Ru–Al": 2.69, "Hf–Ru": 2.74}, "neighbours": {"Hf1": "8 Ru (4 at 2.76 and 4 at 2.79 Å) and 6 Hf (4 at 3.20 and 2 at 3.27 Å)", "Hf2": "8 Ru (4 at 2.74 and 4 at 2.82 Å), 1 Al at 2.99 Å and 5 Hf (4 at 3.20 and 1 at 3.27 Å)", "Ru1": "8 Hf at 2.79 Å and 6 Ru (4 at 3.20 and 2 at 3.22 Å)", "Ru2": "8 Hf (4 at 2.76 and 4 at 2.82 Å) and 6 Ru (4 at 3.20, 1 at 3.22 and 1 at 3.23 Å)", "Ru3": "4 Al at 2.69 Å, 4 Hf at 2.74 Å and 6 Ru (1 at 2.90, 4 at 3.20 and 1 at 3.23 Å)", "Al": "8 Ru at 2.69 Å and 2 Hf at 2.99 Å"}, "shortest_distances_of_other_pairs_Å": {"Al–Al": 3.2}, "lowest_mixture_of_other_formulas": [{"formula": "Hf5Ru6Al", "space_group": "Immm", "share_of_atoms": 0.6, "formation_energy_eV_per_atom": -0.861, "structure_is_from": "Alexandria"}, {"formula": "Hf3Ru4Al", "space_group": "R-3m", "share_of_atoms": 0.4, "formation_energy_eV_per_atom": -0.85, "structure_is_by_analogy": true}], "energy_above_that_mixture_meV_per_atom": 10}, "notes_on_the_results": {"notes": ["The relaxed crystal is itself among the listed phases, one from OQMD.", "No lower state came from starting with parallel spins."]}, "run_times": {"relaxation_and_ground_state": ["The learned potential PET-MAD, first guess at the structure, which DFT may not use (10 atoms): 13 s on 4 vCPUs (AMD EPYC).", "r²SCAN single point, 5 runs (10 atoms): from 13 s (50 k-points, spin-polarised) to 20 s (256 k-points, spin-polarised, light settings) on 4 vCPUs (AMD EPYC), summing to 86 s.", "r²SCAN relaxation, 2 runs (10 atoms): 8 s (256 k-points, 6 steps) and 12 s (512 k-points, 4 steps) on 16 vCPUs (AMD EPYC).", "r²SCAN single point with band energies (10 atoms, 288 k-points, bands at 145 k-points): 11 s on 16 vCPUs (AMD EPYC).", "r²SCAN single point with density of states (10 atoms, 162 k-points, 1,296-point k-mesh for the density of states): 23 s on 4 vCPUs (AMD EPYC).", "r²SCAN+SOC single point with density of states (10 atoms, 162 k-points, 1,296-point k-mesh for the density of states): 40 s on 16 vCPUs (AMD EPYC).", "Together these used 27 vCPU-minutes."]}}